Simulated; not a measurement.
{"formula": "MoSe2", "space_group": "P6_3/mmc", "property": "a dopant's or impurity's charge states, levels and formation energy", "of": {"defect": "Ca on Mo's site"}, "series": ["Guests on Mo's site in MoSe2 (P6_3/mmc)", "Ca on Mo's site in different crystals"], "results": {"r²SCAN+rVV10": {"method": {"name": "r²SCAN+rVV10 supercell at one k-point, searched from several starting structures in PBEsol, corrected for its size, and set against HSE06's band edges, with the energies of the states that are stable or nearly so from a larger supercell of 114 atoms at four k-points", "program": "VASP 6.6.1 for the supercells and the alignment of the band edges, and our DFT code for the host's permittivities, gap in HSE06 and competing phases, with our own scripts for the search, the relaxations and the size correction", "known_error": "As it's run here, against 16 measured levels of s and p elements on a site (12 in Si or Ge), this method was 0.09 eV off on average, or 7% of the gap (34% at worst), where guessing mid-gap is 31% off. That passed our mark. It gave no value for 2 more. The tests of the method as it's run here weren't blind: the calculation, and our rules for which values count, were refined after results on those cases had been seen, though nothing was fitted to them. Formation energies were checked only for 8 interstitial 3d metals in Si, and were 0.43 eV (16%) from measured ones on average, and mostly too low.", "formation_energies": "They are VASP's, all lowered by 0.05 eV, which is our DFT code's difference from it on single points at a charge of −1, each with its own elements. That is because VASP's PAW files here are lighter."}, "values": {"host_band_gap_in_HSE06_eV": 1.39, "stable_charges": [0, -1, -2, -3], "transition_levels": [{"charges": "0/-1", "above_valence_band_eV": 0.39, "below_conduction_band_eV": 1.01}, {"charges": "-1/-2", "above_valence_band_eV": 0.8, "below_conduction_band_eV": 0.59}, {"charges": "-2/-3", "above_valence_band_eV": 1.16, "below_conduction_band_eV": 0.24}], "formation_energy_with_fermi_level_at_valence_band_top_eV": {"0": 4.31, "-1": 4.7, "-2": 5.5, "-3": 6.66}, "formation_energy_with_fermi_level_in_mid_gap_eV": 4.0, "growth_for_these_energies": {"favours_the_defect": "most", "chemical_potentials_from_elements_at_0_K_eV": {"Ca": -4.65, "Mo": -2.27}, "in_equilibrium_with": ["elemental Se", "solid CaSe from the Materials Project"]}, "unpaired_electrons": {"0": null, "-1": null, "-2": null, "-3": 1}, "capture_of_a_carrier": {"check_of_the_relaxation_energy": {"method": "r²SCAN+rVV10 in VASP, on its own structures, corrected for each cell's size", "in_the_first_supercell_at_one_k_point_eV": 0.04, "in_114_atoms_with_four_k_points_eV": 0.04}, "charge_before": -2, "captures": "hole", "zero_phonon_line_eV": 0.8, "relaxation_energy_eV": 0.04, "mean_phonon_energy_meV": null, "huang_rhys_factor": null, "classical_barrier_to_nonradiative_capture_eV": null, "emission_peak_if_radiative_eV": 0.76, "emission_width_at_300_K_eV": 0.11}}, "bader_charges": {"method": "Bader's partition of r²SCAN+rVV10's density in our DFT code, on VASP's structures and spins, in units of e. They are usually much smaller than formal charges.", "by_the_cell's_charge": {"0": {"guest": 1.31, "atom_that_it_replaces": 1.07, "nearest_neighbours": [{"element": "Se", "count": 6, "mean_charge": -0.63, "in_the_perfect_crystal": -0.53}]}, "−1": {"guest": 1.29, "atom_that_it_replaces": 1.07, "nearest_neighbours": [{"element": "Se", "count": 6, "mean_charge": -0.67, "in_the_perfect_crystal": -0.53}]}, "−2": {"guest": 1.29, "atom_that_it_replaces": 1.07, "nearest_neighbours": [{"element": "Se", "count": 6, "mean_charge": -0.7, "in_the_perfect_crystal": -0.53}]}, "−3": {"guest": 1.27, "atom_that_it_replaces": 1.07, "nearest_neighbours": [{"element": "Se", "count": 6, "mean_charge": -0.73, "in_the_perfect_crystal": -0.53}]}}}, "second_code": {"method": "Our DFT code repeated the stable states in r²SCAN+rVV10 as single points on VASP's structures and spins, with its own PAW files and its own energies of the elements. It then searched each for a lower electronic state, with the spin free and the atoms held. The structures, the band edges, any change in a larger supercell and any hydrogen-like estimate are taken from the first calculation, so those aren't checked.", "levels_above_valence_band": {"(0/−1)": {"VASP_eV": 0.39, "dft_eV": 0.39, "difference_as_percent_of_the_gap": -0.1}, "(−1/−2)": {"VASP_eV": 0.8, "dft_eV": 0.81, "difference_as_percent_of_the_gap": 0.6}, "(−2/−3)": {"VASP_eV": 1.16, "dft_eV": 1.16, "difference_as_percent_of_the_gap": 0.1}}, "formation_energy_from_the_elements_in_mid_gap": {"VASP_eV": 1.67, "dft_eV": 1.62, "difference_as_percent": -2.8}, "search_by_charge": {"0": "It found no state more than 0.05 eV lower.", "−1": "It found no state more than 0.05 eV lower.", "−2": "It found no state more than 0.05 eV lower.", "−3": "It found no state more than 0.05 eV lower."}}}, "HSE06": {"method": {"name": "HSE06 supercell at one k-point, with the atoms relaxed from where r²SCAN+rVV10 left them after a search in PBEsol, and corrected for its size, with r²SCAN+rVV10's changes of energy in a larger supercell of 114 atoms at four k-points", "program": "Our DFT code, after the semilocal runs in VASP 6.6.1, with our own scripts for the search, the relaxations and the size correction", "known_error": "As it's run here, against 18 measured levels of s and p elements on a site (13 in Si or Ge), this method was 0.08 eV off on average, or 9% of the gap (36% at worst), and mostly too high, where guessing mid-gap is 32% off. That passed our mark. The tests of the method as it's run here weren't blind: the calculation, and our rules for which values count, were refined after results on those cases had been seen, though nothing was fitted to them."}, "values": {"host_band_gap_eV": 1.41, "stable_charges": [0, -1, -2, -3], "transition_levels": [{"charges": "0/-1", "above_valence_band_eV": 0.22, "below_conduction_band_eV": 1.2}, {"charges": "-1/-2", "above_valence_band_eV": 0.79, "below_conduction_band_eV": 0.63}, {"charges": "-2/-3", "above_valence_band_eV": 1.1, "below_conduction_band_eV": 0.31}], "capture_of_a_carrier": {"charge_before": -2, "captures": "hole", "zero_phonon_line_eV": 0.79, "relaxation_energy_eV": 0.03, "mean_phonon_energy_meV": null, "huang_rhys_factor": null, "classical_barrier_to_nonradiative_capture_eV": null, "emission_peak_if_radiative_eV": 0.76, "emission_width_at_300_K_eV": 0.09}}}, "DD-RSH-CAM": {"method": {"name": "DD-RSH-CAM supercell at one k-point, with the atoms relaxed from where r²SCAN+rVV10 left them after a search in PBEsol, and corrected for its size, with r²SCAN+rVV10's changes of energy in a larger supercell of 114 atoms at four k-points", "program": "Our DFT code, after the semilocal runs in VASP 6.6.1, with our own scripts for the search, the relaxations and the size correction", "known_error": "As it's run here, against 16 measured levels of s and p elements on a site (13 in Si or Ge), this method was 0.10 eV off on average, or 10% of the gap (42% at worst), and mostly too high, where guessing mid-gap is 31% off. That passed our mark. It gave no value for 2 more. The tests of the method as it's run here weren't blind: the calculation, and our rules for which values count, were refined after results on those cases had been seen, though nothing was fitted to them."}, "values": {"host_band_gap_eV": 1.38, "stable_charges": [0, -1, -2, -3], "transition_levels": [{"charges": "0/-1", "above_valence_band_eV": 0.23, "below_conduction_band_eV": 1.15}, {"charges": "-1/-2", "above_valence_band_eV": 0.79, "below_conduction_band_eV": 0.6}, {"charges": "-2/-3", "above_valence_band_eV": 1.1, "below_conduction_band_eV": 0.28}], "capture_of_a_carrier": {"charge_before": -2, "captures": "hole", "zero_phonon_line_eV": 0.79, "relaxation_energy_eV": 0.03, "mean_phonon_energy_meV": null, "huang_rhys_factor": null, "classical_barrier_to_nonradiative_capture_eV": null, "emission_peak_if_radiative_eV": 0.76, "emission_width_at_300_K_eV": 0.09}}}}, "agreement": "The functionals r²SCAN+rVV10, HSE06 and DD-RSH-CAM agree that this defect can turn negative (an acceptor level), and that it is stable at a charge of 0, −1, −2 and −3. A level counts here however deep it is, and needn't dope the crystal. Of the levels that can be compared, (0/−1) differs most: r²SCAN+rVV10, HSE06 and DD-RSH-CAM put it 28%, 16% and 17% of the way up their gaps, and differ by 12% of the gap. These results aren't independent: the hybrids start from r²SCAN+rVV10's structures and spins, or from each other's, and try no other charge, and r²SCAN+rVV10 takes HSE06's band edges. At a charge of −1 their spins differ, with a net moment of 3 μB in r²SCAN+rVV10, 1 μB in HSE06 and 1 μB in DD-RSH-CAM.", "formation_energy_from_the_elements_in_mid_gap": {"about": "The guest comes from its element at 0 K, and any atom that it replaces returns to its own, so no compound limits their chemical potentials. The Fermi level is in the middle of HSE06's gap, and each method has its own lowest charge there. The elements have r²SCAN's structures and magnetic orders in each method, but for weak moments and moves worth under 0.05 eV, and any change that r²SCAN found in a larger supercell is added in each. Unless it's noted otherwise, the r²SCAN and rev-vdW-DF2 values are VASP's, shifted by our DFT code's difference from it on single points in r²SCAN. The HSE06 value comes from the same code and supercells as its levels, with no dispersion forces. The rev-vdW-DF2 value comes from single points in VASP on r²SCAN's structures and spins, at each charge within 0.5 eV of the lowest in r²SCAN. HSE06's and rev-vdW-DF2's formation energies haven't been checked against measurements. HSE06's value rests on elemental Mo, and a hybrid is poorly suited to a metal with partly filled d bands.", "r²SCAN+rVV10": {"program": "VASP, shifted towards our DFT code", "charge": -1, "energy_eV": 1.62}, "HSE06": {"program": "our DFT code", "charge": -1, "energy_eV": 1.96, "by_charge_with_fermi_level_at_valence_band_top_eV": {"0": 2.44, "−1": 2.66, "−2": 3.45, "−3": 4.55}}, "rev-vdW-DF2": {"program": "VASP, shifted towards our DFT code", "charge": -1, "energy_eV": 1.66}, "agreement": {"on_the_sign": "they agree", "spread_eV": 0.34, "spread_as_percent_of_the_mean_size": 19}}, "explaining_quantities": {"about": "These are for the first supercell, and the charges that came out stable, except those whose energy is only an estimate. Each functional relaxes from the last one's structure, and stops once it's predicted to gain under 8 meV more (16 in r²SCAN, after its first step), so distances may be a few hundredths of an Å off its own minimum, or still the last one's. One k-point can split bonds that should be equal, by as much as 6% for a soft centre in a narrow gap, and so a splitting of that size doesn't show a real distortion. A guest's move off its site may be false too. Orbitals are Kohn–Sham ones at the supercell's one k-point, which misses the band edges, and count from that functional's own valence-band top with no correction for the cell's charge, so they aren't transition levels. The nearest atoms needn't all be bonded.", "host_band_edges_on_r²SCAN+rVV10's_structure_with_the_mean_potentials_aligned": {"r²SCAN+rVV10": {"valence_band_top_eV": 0.0, "conduction_band_bottom_eV": 0.98}, "HSE06": {"valence_band_top_eV": -0.24, "conduction_band_bottom_eV": 1.15}}, "host_static_permittivity_in_r²SCAN_principal_values": [6.8, 16.4, 16.4], "r²SCAN+rVV10": {"moments_and_shares": "within VASP's atomic spheres", "nearest_atoms_of_the_replaced_atom_Å": {"Se": [2.52, 2.52, 2.53, 2.53, 2.53, 2.53]}, "by_charge": {"0": {"is_settled": false, "no_atom_moved_in_this_functional": true, "nearest_atoms_Å": {"Se": [2.71, 2.71, 2.72, 2.72, 2.73, 2.73], "Mo": [3.36, 3.36, 3.36, 3.37]}, "guest_off_its_site_Å": 0.0, "largest_move_of_a_host_atom_Å": 0.21, "the_cell's_moment_μB": 2, "moment_on_the_guest_μB": 0.04, "highest_filled_orbital": {"eV": -0.24, "percent_on_the_guest": 1}, "lowest_empty_orbital": {"eV": 0.04, "percent_on_the_guest": 3}}, "-1": {"is_settled": false, "no_atom_moved_in_this_functional": true, "nearest_atoms_Å": {"Se": [2.7, 2.7, 2.72, 2.72, 2.72, 2.72], "Mo": [3.36, 3.37, 3.37, 3.37, 3.38]}, "guest_off_its_site_Å": 0.01, "largest_move_of_a_host_atom_Å": 0.2, "the_cell's_moment_μB": 3, "moment_on_the_guest_μB": 0.06, "highest_filled_orbital": {"eV": 0.14, "percent_on_the_guest": 3}, "lowest_empty_orbital": {"eV": 0.4, "percent_on_the_guest": 2}}, "-2": {"is_settled": false, "no_atom_moved_in_this_functional": true, "nearest_atoms_Å": {"Se": [2.7, 2.7, 2.72, 2.72, 2.73, 2.73], "Mo": [3.38]}, "guest_off_its_site_Å": 0.02, "largest_move_of_a_host_atom_Å": 0.22, "the_cell's_moment_μB": 2, "moment_on_the_guest_μB": 0.04, "highest_filled_orbital": {"eV": 0.47, "percent_on_the_guest": 3}, "lowest_empty_orbital": {"eV": 0.85, "percent_on_the_guest": 2}}, "-3": {"no_atom_moved_in_this_functional": true, "nearest_atoms_Å": {"Se": [2.7, 2.7, 2.71, 2.71, 2.71, 2.72], "Mo": [3.37, 3.37]}, "guest_off_its_site_Å": 0.02, "largest_move_of_a_host_atom_Å": 0.21, "the_cell's_moment_μB": 1, "moment_on_the_guest_μB": 0.02, "highest_filled_orbital": {"eV": 0.8, "percent_on_the_guest": 2}, "lowest_empty_orbital": {"eV": 1.02, "percent_on_the_guest": 2}}}}, "HSE06": {"moments_and_shares": "Hirshfeld's and Voronoi's, in our DFT code", "nearest_atoms_of_the_replaced_atom_Å": {"Se": [2.51, 2.51, 2.51, 2.51, 2.52, 2.52]}, "by_charge": {"0": {"nearest_atoms_Å": {"Se": [2.7, 2.71, 2.72, 2.72, 2.73, 2.73], "Mo": [3.37, 3.37, 3.38]}, "guest_off_its_site_Å": 0.01, "largest_move_of_a_host_atom_Å": 0.22, "the_cell's_moment_μB": 2, "moment_on_the_guest_μB": 0.09, "highest_filled_orbital": {"eV": -0.3, "percent_on_the_guest": 1}, "lowest_empty_orbital": {"eV": 0.31, "percent_on_the_guest": 5}}, "-1": {"nearest_atoms_Å": {"Se": [2.7, 2.7, 2.72, 2.72, 2.72, 2.72]}, "guest_off_its_site_Å": 0.01, "largest_move_of_a_host_atom_Å": 0.23, "the_cell's_moment_μB": 1, "moment_on_the_guest_μB": 0.04, "highest_filled_orbital": {"eV": 0.0, "percent_on_the_guest": 4}, "lowest_empty_orbital": {"eV": 0.95, "percent_on_the_guest": 4}}, "-2": {"nearest_atoms_Å": {"Se": [2.7, 2.7, 2.71, 2.71, 2.72, 2.72]}, "guest_off_its_site_Å": 0.03, "largest_move_of_a_host_atom_Å": 0.22, "the_cell's_moment_μB": 2, "moment_on_the_guest_μB": 0.09, "highest_filled_orbital": {"eV": 0.51, "percent_on_the_guest": 5}, "lowest_empty_orbital": {"eV": 1.34, "percent_on_the_guest": 4}}, "-3": {"nearest_atoms_Å": {"Se": [2.7, 2.7, 2.7, 2.7, 2.71, 2.71], "Mo": [3.36]}, "guest_off_its_site_Å": 0.02, "largest_move_of_a_host_atom_Å": 0.22, "the_cell's_moment_μB": 1, "moment_on_the_guest_μB": 0.04, "highest_filled_orbital": {"eV": 0.93, "percent_on_the_guest": 5}, "lowest_empty_orbital": {"eV": 1.53, "percent_on_the_guest": 0}}}}, "DD-RSH-CAM": {"moments_and_shares": "Hirshfeld's and Voronoi's, in our DFT code", "nearest_atoms_of_the_replaced_atom_Å": {"Se": [2.51, 2.51, 2.52, 2.52, 2.52, 2.52]}, "by_charge": {"0": {"nearest_atoms_Å": {"Se": [2.71, 2.71, 2.72, 2.72, 2.73, 2.73], "Mo": [3.36, 3.36, 3.38]}, "guest_off_its_site_Å": 0.01, "largest_move_of_a_host_atom_Å": 0.22, "the_cell's_moment_μB": 2, "moment_on_the_guest_μB": 0.08, "highest_filled_orbital": {"eV": -0.29, "percent_on_the_guest": 1}, "lowest_empty_orbital": {"eV": 0.34, "percent_on_the_guest": 5}}, "-1": {"nearest_atoms_Å": {"Se": [2.71, 2.71, 2.72, 2.72, 2.73, 2.73], "Mo": [3.38, 3.38, 3.38]}, "guest_off_its_site_Å": 0.01, "largest_move_of_a_host_atom_Å": 0.23, "the_cell's_moment_μB": 1, "moment_on_the_guest_μB": 0.04, "highest_filled_orbital": {"eV": -0.01, "percent_on_the_guest": 4}, "lowest_empty_orbital": {"eV": 0.94, "percent_on_the_guest": 5}}, "-2": {"nearest_atoms_Å": {"Se": [2.7, 2.7, 2.72, 2.72, 2.72, 2.72], "Mo": [3.37]}, "guest_off_its_site_Å": 0.03, "largest_move_of_a_host_atom_Å": 0.23, "the_cell's_moment_μB": 2, "moment_on_the_guest_μB": 0.08, "highest_filled_orbital": {"eV": 0.47, "percent_on_the_guest": 5}, "lowest_empty_orbital": {"eV": 1.31, "percent_on_the_guest": 4}}, "-3": {"nearest_atoms_Å": {"Se": [2.7, 2.7, 2.7, 2.7, 2.71, 2.71], "Mo": [3.36, 3.37]}, "guest_off_its_site_Å": 0.02, "largest_move_of_a_host_atom_Å": 0.22, "the_cell's_moment_μB": 1, "moment_on_the_guest_μB": 0.04, "highest_filled_orbital": {"eV": 0.87, "percent_on_the_guest": 4}, "lowest_empty_orbital": {"eV": 1.53, "percent_on_the_guest": 0}}}}}, "structure": {"host": {"relaxed_in": "r²SCAN+rVV10", "relaxed_by": "our DFT code", "cell": {"a": 3.305, "c": 13.093}, "sites": [["Mo", "2c", "1/3", "2/3", 0.25], ["Se", "4f", "1/3", "2/3", 0.6234]], "starting_structure": "a calculated one from the Materials Project"}, "defect_in_r²SCAN+rVV10": {"supercell_vectors_Å": [[9.916, 0.0, 0.0], [4.958, 8.588, 0.0], [0.0, 0.0, 13.093]], "the_16_nearest_atoms_from_the_guest_by_charge_Å": {"0, not settled": [["Se", -1.8, -1.04, 1.73], ["Se", -1.8, -1.04, -1.73], ["Se", 1.82, -1.06, 1.72], ["Se", 1.82, -1.06, -1.73], ["Se", -0.01, 2.11, 1.72], ["Se", -0.01, 2.11, -1.72], ["Mo", 3.36, -0.04, 0.0], ["Mo", -3.36, -0.03, 0.0], ["Mo", 1.64, 2.94, 0.0], ["Mo", -1.72, -2.89, 0.0], ["Mo", 1.75, -2.91, 0.0], ["Mo", -1.64, 2.97, 0.0], ["Se", 0.01, -3.79, 1.63], ["Se", 0.01, -3.79, -1.64], ["Se", -3.28, 1.91, 1.64], ["Se", -3.28, 1.91, -1.64]], "-1, not settled": [["Se", -1.79, -1.04, 1.74], ["Se", -1.79, -1.04, -1.74], ["Se", 1.81, -1.05, -1.74], ["Se", 1.81, -1.05, 1.74], ["Se", -0.01, 2.09, 1.74], ["Se", -0.01, 2.1, -1.74], ["Mo", 3.36, -0.05, 0.0], ["Mo", 1.63, 2.94, 0.0], ["Mo", -3.37, -0.04, 0.0], ["Mo", -1.73, -2.9, 0.0], ["Mo", -1.65, 2.95, 0.0], ["Mo", 1.73, -2.9, 0.0], ["Se", 3.29, 1.9, -1.63], ["Se", 3.29, 1.9, 1.63], ["Se", 0.0, -3.8, -1.63], ["Se", 0.0, -3.8, 1.63]], "-2, not settled": [["Se", -1.8, -1.04, 1.73], ["Se", -1.8, -1.04, -1.73], ["Se", 1.8, -1.06, -1.74], ["Se", 1.81, -1.06, 1.74], ["Se", -0.02, 2.1, 1.74], ["Se", -0.02, 2.1, -1.73], ["Mo", 3.38, -0.1, 0.0], ["Mo", 1.6, 2.97, 0.0], ["Mo", -1.73, -2.91, 0.0], ["Mo", -3.39, -0.05, 0.0], ["Mo", 1.71, -2.93, 0.0], ["Mo", -1.68, 2.95, 0.0], ["Se", 3.24, 1.88, 1.62], ["Se", 3.24, 1.87, -1.61], ["Se", -3.31, 1.89, 1.63], ["Se", -3.31, 1.9, -1.63]], "-3": [["Se", -1.8, -1.03, 1.73], ["Se", -1.79, -1.03, -1.74], ["Se", 1.81, -1.03, -1.74], ["Se", 1.82, -1.03, 1.73], ["Se", 0.01, 2.1, 1.72], ["Se", 0.01, 2.09, -1.74], ["Mo", -3.37, -0.02, -0.01], ["Mo", -1.72, -2.9, -0.01], ["Mo", 3.37, -0.02, -0.01], ["Mo", 1.75, -2.89, -0.01], ["Mo", 1.66, 2.95, -0.01], ["Mo", -1.63, 2.96, -0.01], ["Se", 0.02, -3.78, 1.62], ["Se", 0.02, -3.77, -1.64], ["Se", -3.27, 1.92, 1.62], ["Se", -3.27, 1.92, -1.64]]}}}, "notes": {"on all the methods": ["Charges from +2 to −4 were calculated, in a supercell of 54 atoms whose images lie 9.9 Å apart. There, at one mean-value k-point, away from Γ, VASP relaxed 50 defect structures with PBEsol, and then, with r²SCAN+rVV10, the best at each charge that the defect held. A relaxation stops, often at its first step in the second functional, once it is predicted to gain under 4 meV more in the first or 8 meV in the second (16 after its first step), and that gain is counted. One that runs out of steps may have up to 50 meV left. The size correction (after Kumagai and Oba) uses a static permittivity of 6.8 to 16.4 by axis. That correction takes the crystal as uniform, and served for the search's comparisons of sites, structures and spins in PBEsol and r²SCAN+rVV10, and for relaxation energies. For the formation energies and levels it was then replaced, in each functional and supercell, by a like correction for a Gaussian charge in a stack of dielectric slabs, one for each layer, with 0.6 Å of vacuum between them and the same overall permittivities. That includes a dipole across the nearest gap between layers, whose size was matched to the far atoms' potentials. None of the tests against measurements used the slabs. Of the structures in PBEsol, 20 began from random distortions, at charges of 0, −1, −2, −3 and −4. Where PBEsol left other forms near the best there, the lowest few were relaxed in r²SCAN+rVV10 too. That stage found no clearly lower state that is counted.", "Only the nearest neighbours are listed, so longer bonds may be left out.", "Every value leaves out spin–orbit coupling, which in r²SCAN+rVV10 hardly changes the host's gap.", "The host was relaxed with its symmetry kept. On a coarser k-mesh that both codes took, VASP's gap with the supercell's PAW files differs from our DFT code's in HSE06 by −0.001 eV (−0.1%), and in DD-RSH-CAM by +0.014 eV (+1.0%).", "DD-RSH-CAM's share of exact exchange comes from the electronic permittivity in r²SCAN, and wasn't made self-consistent. Fitted to the screening in the random-phase approximation on r²SCAN's bands, its inverse range is 1.35 Å⁻¹.", "The search can still miss a lower structure. In 91 settled defects of a random sample, twelve further random starting structures at each charge that they held lowered the least energy at some Fermi level by over 0.1 eV in 11, in r²SCAN's first supercell. The median of those falls was 0.4 eV (17% of the gap), and the largest 1.9 eV. Counting unstable charges too, 27 of 424 states fell by over 0.1 eV. This record's values include no such further random structures.", "To scale any error here, 0.1 eV is 7.2% of this crystal's gap in HSE06. The tests and other runs of ours that the methods' notes cite mostly used earlier builds of the programs."], "on r²SCAN+rVV10": ["Aligned by the mean electrostatic potential, HSE06's valence-band top lies 0.24 eV below r²SCAN+rVV10's, and its conduction-band bottom 0.18 eV above r²SCAN+rVV10's, whose gap is 0.98 eV with the supercell's settings. Unless it is said below, a deep level stays put while those edges move, so its depth changes by that edge's shift.", "With r²SCAN+rVV10, VASP also relaxed the states that are stable or nearly so in a larger supercell, of 114 atoms whose images lie 14.4 Å apart, and corrected them likewise. That changed their energies by −0.34 eV at 0, −0.33 eV at −1, −0.30 eV at −2, −0.40 eV at −3 and −0.45 eV at −4. In that cell they and the perfect crystal were last relaxed with four k-points in place of one, which by itself changed their energies by up to 0.03 eV. The results include those changes, while the structures and the relaxation that follows a capture are the first cell's. Any other charge takes the change of the nearest one that was repeated. Counting from the valence-band top, the first cell alone gave (0/−1) at 0.37 eV; (−1/−2) at 0.77 eV; (−2/−3) at 1.26 eV. A still larger cell might move the formation energy by up to as much again, either way.", "At a charge of −2, with two unpaired electrons and 75% of the atoms' spin on four Mo, it has 6 Se at 2.70 to 2.73 Å, where Mo had 6 Se at 2.53 Å. At a charge of −1, with three unpaired electrons and 85% of the atoms' spin on six Mo, it has 6 Se at 2.71 Å, where Mo had 6 Se at 2.53 Å. At a charge of −3, with one unpaired electron and 72% of the atoms' spin on four Mo, it has 6 Se at 2.71 Å, where Mo had 6 Se at 2.53 Å. At a charge of 0, with two unpaired electrons and 87% of the atoms' spin on six Mo, it has 6 Se at 2.72 Å, where Mo had 6 Se at 2.53 Å.", "At a charge of −2 the defect can capture a hole from the valence-band top, which frees 0.80 eV. The atoms then move, by 1.0 amu^½ Å in mass-weighted distance, and give 0.04 eV to phonons, so the emission peaks at 0.76 eV. They relax too little within the cell for the phonons' energy to be told from noise, but by a classical estimate the band is 0.11 eV wide at half its height at 300 K. As it came, that energy is 25 meV, for a Huang–Rhys factor of 1.6, which is only for information. The two states' parabolas cross 3.8 eV up, which is the classical barrier to capture without light. Any error in HSE06's gap passes into these energies. With so little relaxation the barrier can't be told from noise either. In our tests of an earlier version of this method in GaN, emission peaks were 0.15 to 0.9 eV too low, or 4 to 26% of its gap.", "Each layer's mean position in its plane was held, since in a supercell one defect can make whole layers slide, as it couldn't in a large crystal. The spin isn't settled, since in the first supercell, with no unpaired electrons the charge of 0 lies only about 0.04 eV higher than with two; and with one unpaired electron the charge of −1 lies only about 0.01 eV higher than with three; and with no unpaired electrons the charge of −2 lies only about 0.08 eV higher than with two. That near the conduction-band bottom, and at so high a charge, (−2/−3) may not lie in the gap at all, given the error of the correction for the cell's size. No sure result came of the search for a distortion that traps a hole at a charge of −4, so a lower state at a charge of −3 may have been missed.", "These numbers aren't settled, and are only for information. With the Fermi level at the valence-band top, the formation energy came out at 8.24 eV at a charge of −4.", "The chemical potentials rest on energies at 0 K in r²SCAN+rVV10, by our DFT code, of the elements, the host and any competing phases, each relaxed within its symmetry and searched for lower magnetic states in small cells. Those phases were picked from lists of known and predicted crystals by earlier calculations and learned potentials' estimates, so one may have been missed. Unmeasured cells that seem to be only the host with a little of the guest weren't counted."], "on HSE06": ["Our DFT code then relaxed the perfect cell and eight of the defect's structures in HSE06, on the same lattice but without dispersion forces. The perfect cell's atoms moved by up to 0.02 Å, which gained 0.16 eV, and the defect's structures were given the same moves beforehand. The valence-band top and the gap of 1.41 eV are HSE06's by our DFT code for the crystal's own cell, whose atoms were relaxed likewise, but on a k-mesh and with its symmetry kept. That widened the gap by 0.02 eV.", "At each structure's end our DFT code searched for a lower electronic state, with the net spin free. The atoms were held in that search, so it can miss a state that is lower only once they have moved. At a charge of −1 the state that counts is that search's, with one unpaired electron, and lies 0.04 eV below the state with three unpaired electrons from which the search began, which is part of its gain on relaxing.", "With r²SCAN+rVV10, VASP also relaxed the states that are stable or nearly so in a larger supercell, of 114 atoms whose images lie 14.4 Å apart, and corrected them likewise. That changed their energies by −0.34 eV at 0, −0.33 eV at −1, −0.30 eV at −2, −0.40 eV at −3 and −0.45 eV at −4. In that cell they and the perfect crystal were last relaxed with four k-points in place of one, which by itself changed their energies by up to 0.03 eV. HSE06 wasn't run in that cell, and its energies at those charges are given the same changes. Any other charge takes the change of the nearest one that was repeated.", "As the Fermi level rises through the gap, the defect's charge goes from 0 to −1, then −2, then −3. (0/−1) lies 0.22 eV above the valence-band top and 1.20 eV below the conduction-band bottom. (−1/−2) lies 0.79 eV above the valence-band top and 0.63 eV below the conduction-band bottom. (−2/−3) lies 1.10 eV above the valence-band top and 0.31 eV below the conduction-band bottom. No positive state was found to be stable in the gap.", "Counting from the valence-band top, the study from r²SCAN+rVV10's energies, in HSE06's gap of 1.39 eV on r²SCAN's structure, has (0/−1) at 0.39 eV; (−1/−2) at 0.80 eV; (−2/−3) at 1.16 eV.", "At a charge of −2, with two unpaired electrons and 71% of the atoms' spin on four Mo, it has 6 Se at 2.71 Å, where Mo had 6 Se at 2.51 Å. At a charge of −1, with one unpaired electron and 86% of the atoms' spin on six Mo, it has 6 Se at 2.72 Å, where Mo had 6 Se at 2.51 Å. At a charge of −3, with one unpaired electron and 78% of the atoms' spin on five Mo, it has 6 Se at 2.70 Å, where Mo had 6 Se at 2.51 Å. At a charge of 0, with two unpaired electrons and 80% of the atoms' spin on six Mo, it has 6 Se at 2.72 Å, where Mo had 6 Se at 2.51 Å.", "The defect's own relaxation in HSE06 gained 0.02 eV at 0, 0.05 eV at −1, 0.01 eV at −2, 0.03 eV at −3 and 0.01 eV at −4.", "At a charge of −2 the defect can capture a hole from the valence-band top, which frees 0.79 eV. The atoms then move, by 0.8 amu^½ Å in mass-weighted distance, and give 0.03 eV to phonons, so the emission peaks at 0.76 eV. They relax too little within the cell for the phonons' energy to be told from noise, but by a classical estimate the band is 0.09 eV wide at half its height at 300 K. As it came, that energy is 26 meV, for a Huang–Rhys factor of 1.0, which is only for information. The two states' parabolas cross 5.5 eV up, which is the classical barrier to capture without light. Any error in HSE06's gap passes into these energies. With so little relaxation the barrier can't be told from noise either. This hybrid's light, as it's calculated here, wasn't checked against measurement. This capture's relaxation rests on one k-point in the first supercell, and has no usable check on more. ", "Each layer's mean position in its plane was held, since in a supercell one defect can make whole layers slide, as it couldn't in a large crystal. No sure result came of the search for a distortion that traps a hole at a charge of −4, so a lower state at a charge of −3 may have been missed."], "on DD-RSH-CAM": ["Our DFT code then relaxed the perfect cell and eight of the defect's structures in DD-RSH-CAM, on the same lattice but without dispersion forces. The perfect cell's atoms moved by up to 0.02 Å, which gained 0.14 eV, and the defect's structures were given the same moves beforehand. The valence-band top and the gap of 1.38 eV are DD-RSH-CAM's by our DFT code for the crystal's own cell, whose atoms were relaxed likewise, but on a k-mesh and with its symmetry kept. That widened the gap by 0.02 eV. DD-RSH-CAM's share of exact exchange falls from 100% at short range to 8% at long range, which is the inverse of the crystal's electronic permittivity, and is half way between at 0.4 Å. Where a band edge is made of d levels whose shell isn't full, DD-RSH-CAM's gap can be far too wide: by 1 to 3 eV in the monoxides from MnO to NiO (Liu et al., 2020, J. Phys.: Condens. Matter 32, 015502). In our tests it is 0.7 eV too wide in TiO₂, whose shell is empty, and in LiCoO₂, whose cobalt has no moment, it is 6.5 eV where HSE06 gives 4.2.", "At each structure's end our DFT code searched for a lower electronic state, with the net spin free. The atoms were held in that search, so it can miss a state that is lower only once they have moved. At a charge of −1 the state that counts is that search's, with one unpaired electron, and lies 0.03 eV below the state with three unpaired electrons from which the search began, which is part of its gain on relaxing. At a charge of −4 that search didn't finish.", "With r²SCAN+rVV10, VASP also relaxed the states that are stable or nearly so in a larger supercell, of 114 atoms whose images lie 14.4 Å apart, and corrected them likewise. That changed their energies by −0.34 eV at 0, −0.33 eV at −1, −0.30 eV at −2, −0.40 eV at −3 and −0.45 eV at −4. In that cell they and the perfect crystal were last relaxed with four k-points in place of one, which by itself changed their energies by up to 0.03 eV. DD-RSH-CAM wasn't run in that cell, and its energies at those charges are given the same changes. Any other charge takes the change of the nearest one that was repeated.", "As the Fermi level rises through the gap, the defect's charge goes from 0 to −1, then −2, then −3. (0/−1) lies 0.23 eV above the valence-band top and 1.15 eV below the conduction-band bottom. (−1/−2) lies 0.79 eV above the valence-band top and 0.60 eV below the conduction-band bottom. (−2/−3) lies 1.10 eV above the valence-band top and 0.28 eV below the conduction-band bottom. No positive state was found to be stable in the gap.", "Counting from the valence-band top, the study from r²SCAN+rVV10's energies, in HSE06's gap of 1.4 eV, has (0/−1) at 0.39 eV; (−1/−2) at 0.80 eV; (−2/−3) at 1.16 eV. That puts (0/−1) 1.01 eV, (−1/−2) 0.59 eV and (−2/−3) 0.24 eV below HSE06's conduction-band bottom.", "At a charge of −2, with two unpaired electrons and 72% of the atoms' spin on four Mo, it has 6 Se at 2.71 Å, where Mo had 6 Se at 2.51 Å. At a charge of −1, with one unpaired electron and 87% of the atoms' spin on six Mo, it has 6 Se at 2.72 Å, where Mo had 6 Se at 2.51 Å. At a charge of −3, with one unpaired electron and 88% of the atoms' spin on six Mo, it has 6 Se at 2.71 Å, where Mo had 6 Se at 2.51 Å. At a charge of 0, with two unpaired electrons and 80% of the atoms' spin on six Mo, it has 6 Se at 2.72 Å, where Mo had 6 Se at 2.51 Å.", "The defect's own relaxation in DD-RSH-CAM gained 0.01 eV at 0, 0.04 eV at −1, 0.01 eV at −2, 0.03 eV at −3 and 0.01 eV at −4.", "At a charge of −2 the defect can capture a hole from the valence-band top, which frees 0.79 eV. The atoms then move, by 0.8 amu^½ Å in mass-weighted distance, and give 0.03 eV to phonons, so the emission peaks at 0.76 eV. They relax too little within the cell for the phonons' energy to be told from noise, but by a classical estimate the band is 0.09 eV wide at half its height at 300 K. As it came, that energy is 25 meV, for a Huang–Rhys factor of 1.0, which is only for information. The two states' parabolas cross 5.6 eV up, which is the classical barrier to capture without light. Any error in DD-RSH-CAM's gap passes into these energies. With so little relaxation the barrier can't be told from noise either. This hybrid's light, as it's calculated here, wasn't checked against measurement. This capture's relaxation rests on one k-point in the first supercell, and has no usable check on more. ", "Each layer's mean position in its plane was held, since in a supercell one defect can make whole layers slide, as it couldn't in a large crystal. That near the conduction-band bottom, and at so high a charge, (−2/−3) may not lie in the gap at all, given the error of the correction for the cell's size. No sure result came of the search for a distortion that traps a hole at a charge of −4, so a lower state at a charge of −3 may have been missed."]}, "run_times": ["HSE06 single point, with a search for lower states, in our DFT code, 2 runs (54 atoms): 351 to 764 s each on 8 vCPUs (AMD EPYC, Intel Xeon).", "HSE06 relaxation, with a search for lower states, in our DFT code, 9 runs (54 atoms): 194 to 6,588 s each on 8 vCPUs (AMD EPYC, Intel Xeon).", "HSE06 band edges of the host in our DFT code (6 atoms): 7 s on 16 vCPUs (AMD EPYC).", "HSE06 relaxation of the host's own cell in our DFT code (6 atoms): 10 s on 8 vCPUs (AMD EPYC).", "HSE06 band edges of the host in our DFT code (6 atoms): 25 s on 8 vCPUs (Intel Xeon).", "DD-RSH-CAM single point, with a search for lower states, in our DFT code, 2 runs (54 atoms): 367 to 1,019 s each on 8 vCPUs (AMD EPYC, Intel Xeon).", "DD-RSH-CAM relaxation, with a search for lower states, in our DFT code, 9 runs (54 atoms): 278 to 4,939 s each on 8 vCPUs (AMD EPYC, Intel Xeon).", "DD-RSH-CAM band edges of the host in our DFT code (6 atoms): 7 s on 16 vCPUs (AMD EPYC).", "DD-RSH-CAM relaxation of the host's own cell in our DFT code (6 atoms): 13 s on 8 vCPUs (AMD EPYC).", "DD-RSH-CAM band edges of the host in our DFT code (6 atoms): 30 s on 8 vCPUs (Intel Xeon).", "HSE06 single point of a reference in our DFT code, 2 runs (1 atoms): 11 to 12 s each on 8 vCPUs (AMD EPYC).", "r²SCAN+rVV10 single point, with a search for lower states, in our DFT code, 5 runs (54 atoms): 124 to 1,365 s each on 8 vCPUs (AMD EPYC, Intel Xeon).", "r²SCAN+rVV10 single point of a reference in our DFT code, 2 runs (1 atoms): 4 s each on 8 vCPUs (AMD EPYC)."]}